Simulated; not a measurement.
{"formula": "NaCu4F8", "space_group": "C2/m", "property": "magnetic ground state among collinear orders", "method": {"name": "r²SCAN", "program": "dft", "known_error": "On oxides and halides that come out as metals without a U in our tests, it told rightly whether a magnet has a net moment or is an antiferromagnet in 25 of 44, and gave moments to 32 of 38 that have no magnetic order. Its competing phases and elements may have used any of our builds. Put on one zero, their energies agreed within 0.13 meV per atom in nine of ten, but about one magnetic run in fifty ended in another state."}, "notes": ["The moments are spins alone, and a site's is that within a sphere whose radius is about 0.4 of its atom's shortest bond.", "A label such as Cu1 counts that element's sites, in the structure's order.", "Without a U, r²SCAN can turn an insulating oxide or halide with moments into a metal.", "r²SCAN can give a metal moments that are too large, or that the real one lacks, and can choose the wrong order."], "caution": "Some of these results are doubtful; see the notes after them.", "structure": {"cell": {"a": 10.875, "b": 5.906, "c": 7.358, "beta": 128.48}, "sites": [["Na", "2a", 0, 0, 0], ["Cu", "4h", 0, 0.2485, 0.5], ["Cu", "4i", 0.2719, 0, 0.0074], ["F", "4i", 0.0065, 0, 0.3299], ["F", "4i", 0.4867, 0, 0.6588], ["F", "8j", 0.2154, 0.2351, 0.1384]], "relaxed_in": "r²SCAN", "starting_structure": "a calculated one from the Alexandria database"}, "values": {"magnetic_order": "ferromagnetic", "kind_of_order_is_decided_in_this_method": false, "net_moment_μB_per_formula_unit": 3.0, "magnetisation_T": 0.19, "site_moments_μB": {"Cu1": 0.6, "Cu2": 0.61, "F1": 0.07, "F2": 0.08, "F3": 0.07}, "spin_polarisation_at_fermi_level_percent": -100, "whole_band_gap_of_the_insulating_spin_eV": 3.72, "list_of_orders": [{"order": "parallel spins", "energy_meV_per_magnetic_atom": 0}, {"order": "spins opposed in none of the Cu1–Cu1 pairs at 2.94 Å, none of the Cu1–Cu2 pairs at 3.21 Å and all of the Cu2–Cu2 pairs at 5.03 Å", "energy_meV_per_magnetic_atom": 1.1}, {"order": "spins opposed in none of the Cu1–Cu1 pairs at 2.94 Å, all of the Cu1–Cu2 pairs at 3.21 Å and all of the Cu2–Cu2 pairs at 5.03 Å", "energy_meV_per_magnetic_atom": 1.5}, {"order": "spins opposed in all of the Cu1–Cu1 pairs at 2.94 Å, none of the Cu1–Cu2 pairs at 3.21 Å and all of the Cu2–Cu2 pairs at 5.03 Å", "energy_meV_per_magnetic_atom": 3.0}]}, "ground_state": {"method": "r²SCAN", "program": "dft", "energy_above_hull_meV_per_atom": 95}, "notes_on_the_results": {"notes": ["By their coarse meshes of k-points, the list's energies can be several meV off.", "The polarisation is averaged over about 0.1 eV, and is negative since it favours the minority spin.", "The magnetic order is undecided, since the lowest states are too close to rank with confidence. One of them has opposed spins and no net moment, and the values are for another.", "This is the lowest state found from 24 collinear starts. The list's distances and energies, per Cu, are from rougher runs with fewer k-points, on the structure relaxed from parallel spins. With the full k-points, and relaxed only where that promised a gain, the best other state lies 1.1 meV per Cu higher. The list leaves out further states, from +2.6 up.", "The ground state's Fermi level lies less than 0.1 eV above a gap of about 1.0 eV, with 1 electron between them for every 13 atoms. It is a half-metal, with its gap in the majority spin."]}}